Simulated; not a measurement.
{"formula": "Ba2GaF8", "space_group": "P-1", "property": "plasma frequency and Fermi velocity", "method": {"name": "r²SCAN", "program": "The DFT code and BoltzTraP2 26.3.1", "known_error": "In our tests on 28 metals, its plasma frequencies missed the measured ones by 13% in the median and were mostly too high, most of all in the magnets Fe and FeSn, at 1.7 and 2.6 times the measured."}, "notes": ["BoltzTraP2 interpolated the bands from 2004 irreducible k-points. The sums over the Fermi surface are at 300 K, without spin–orbit coupling. The plasma frequency is Drude's, unscreened. All electrons are taken to have one mean free path λ, which isn't calculated. Correlations that make electrons heavier are left out.", "These are the figures of the magnetic order that is given, and can change much with that order.", "The remaining notes are on the crystal's structure and ground state.", "Without a U, r²SCAN can turn an insulating oxide or halide with moments into a metal.", "r²SCAN can give a metal moments that are too large, or that the real one lacks, and can choose the wrong order."], "structure": {"cell": {"a": 4.833, "b": 4.963, "c": 7.27, "alpha": 103.61, "beta": 105.49, "gamma": 94.97}, "sites": [["Ba", "2i", 0.294, 0.3308, 0.6906], ["Ga", "1a", 0, 0, 0], ["F", "2i", 0.0111, 0.7954, 0.7416], ["F", "2i", 0.1759, 0.7474, 0.1292], ["F", "2i", 0.3011, 0.7687, 0.5132], ["F", "2i", 0.3586, 0.2233, 0.0447]], "relaxed_in": "r²SCAN", "starting_structure": "a calculated one from the Alexandria database"}, "values": {"plasma_frequency_eV": 0.7, "rms_fermi_velocity_1e5_m_per_s": 0.66, "resistivity_times_mean_free_path_1e-16_ohm_m2": 73.5, "lowest_plasma_frequency_eV": 0.31, "highest_plasma_frequency_eV": 1.08, "resistivity_times_mean_free_path_along_best_axis_1e-16_ohm_m2": 33.8, "resistivity_times_mean_free_path_along_worst_axis_1e-16_ohm_m2": 229, "spin_polarisation_of_current_percent": -100}, "ground_state": {"method": "r²SCAN", "program": "dft", "energy_above_hull_meV_per_atom": 68, "magnetic_order": "ferromagnetic"}, "notes_on_the_results": {"notes": ["The plasma frequency is 1.08 eV at 7° from [10−1], 0.46 at 21° from [1−10] and 0.31 at 28° from [111], with a root mean square of 0.70.", "The resistivity times λ is 33.8 × 10⁻¹⁶ Ω m² at 6° from [10−1], 147 at 23° from [1−10] and 229 at 27° from [111], with a harmonic mean of 73.5.", "The mean plasma frequency is 0.00 eV for the majority spin and 0.70 eV for the minority spin, which add in squares. In these sums the two spins have 0.00 and 0.63 states per eV and atom. With one relaxation time, the current's spin polarisation is 100%, in favour of the minority spin.", "The remaining notes are on the crystal's structure and ground state.", "The ground state's Fermi level lies about 0.2 eV below a gap of about 7.4 eV, with 1 hole between them for every 11 atoms."]}, "run_times": {"this_property": ["r²SCAN single point with band energies, 7 runs (11 atoms, 672 k-points, spin-polarised): from 42 s (bands at 668 k-points) to 64 s (bands at 320 k-points) on 16 vCPUs (AMD EPYC), summing to 6.0 min.", "BoltzTraP2, band interpolation and Boltzmann transport, 3 runs (11 atoms, 7 bands): from 3 s (281 irreducible k-points) to 19 s (2,004 irreducible k-points) on 4 vCPUs, summing to 26 s.", "Together these used 97 vCPU-minutes."]}}